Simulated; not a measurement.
{"formula": "Li2BeGeS4", "space_group": "I-4", "property": "band gap", "method": {"name": "HSE06, without phonons or spin–orbit coupling, but for the values that name the coupling", "program": "dft", "known_error": "In our tests on 150 semiconductors to which it gave 1 to 4 eV, HSE06 missed the measured gap by 0.3 eV on average, and was up to about 1 eV too narrow in ionic ones."}, "notes": ["Coordinates of k are in the reciprocal axes of the conventional cell."], "values": {"band_gap_eV": 3.89, "gap_type": "indirect", "valence_top_at": "Γ", "conduction_bottom_at": "zone-boundary point k = (0, 0, 1)", "least_direct_gap_eV": 4.2, "least_direct_gap_at": "Γ", "band_gap_with_spin_orbit_eV": 3.88}, "structure": {"cell": {"a": 5.516, "c": 9.66}, "sites": [["Li", "2a", 0, 0, 0], ["Li", "2c", 0, 0.5, 0.25], ["Be", "2b", 0, 0, 0.5], ["Ge", "2d", 0, 0.5, 0.75], ["S", "8g", 0.2109, 0.2441, 0.6188]], "relaxed_in": "r²SCAN", "starting_structure": "a calculated one from the Alexandria database"}, "ground_state": {"method": "r²SCAN", "program": "dft", "energy_above_hull_meV_per_atom": 0, "band_gap_eV": 3.17, "magnetic_order": "none"}, "notes_on_the_results": {"notes": ["The gap with spin–orbit coupling is HSE06's, less the 0.01 eV that the coupling takes from the gap in r²SCAN on this structure."]}, "run_times": {"this_property": ["HSE06 single point with band energies (8 atoms, 32 k-points, bands at 4 k-points): 5 s on 16 vCPUs (AMD EPYC).", "r²SCAN+SOC single point with band energies (8 atoms, 4×4×4 k-mesh, with a search for the band edges over many further k-points): 10 s on 16 vCPUs (Intel Xeon).", "Together these used 4.0 vCPU-minutes.", "Of these, the runs added for a study of the band edges with spin–orbit coupling (methods run: r²SCAN+SOC) used 2.7 vCPU-minutes.", "A calculation may also rest on runs that weren't added for it."]}}